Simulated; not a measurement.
{"formula": "YSi", "space_group": "Cmcm", "property": "relaxed structure and ground state", "method": {"name": "revPBE+D3", "program": "dft", "in_general": "The crystal is relaxed with density functional theory in a plane-wave PAW code, using revPBE+D3, with spin. That is revPBE, a GGA functional, with the D3(BJ) correction for dispersion forces. DFT starts from a learned potential's guess (PET-MAD or PET-OMat) where that lies near the starting structure, and from the starting structure too where the guess goes far. A few collinear magnetic orders are tried wherever a moment survives, and the relaxation keeps the starting symmetry unless such an order lowers it. All this is at 0 K, for perfectly ordered crystals, without zero-point energy, spin–orbit coupling or a Hubbard U."}, "structure": {"cell": {"a": 4.217, "b": 10.396, "c": 3.779}, "sites": [["Y", "4c", 0, 0.1412, 0.25], ["Si", "4c", 0, 0.4237, 0.25]], "relaxed_in": "revPBE+D3", "starting_structure": "a calculated one from the Materials Project", "before_relaxation": {"space_group": "Cmcm", "cell": {"a": 4.287, "b": 10.568, "c": 3.834}, "sites": [["Y", "4c", 0, 0.1406, 0.25], ["Si", "4c", 0, 0.4245, 0.25]]}}, "values": {"volume_Å3_per_atom": 20.71, "density_g_per_cm3": 4.69, "formation_energy_eV_per_atom": -0.967, "band_gap_eV": 0.0, "magnetic_order": "none"}, "notes_on_the_results": {"notes": ["Relaxed YSi: space group Cmcm, 4 atoms in the primitive cell, 20.71 Å³ per atom, 4.69 g/cm³", "Neighbours: Y has 7 Si (4 at 2.91, 1 at 2.94 and 2 at 3.09 Å) and 6 Y (2 at 3.49 and 4 at 3.62 Å). Si has 2 Si at 2.47 Å (100° apart) and 7 Y (4 at 2.91, 1 at 2.94 and 2 at 3.09 Å).", "Formation energy: −0.967 eV per atom, from hcp Y (space group P6_3/mmc) and Si (space group Fd-3m).", "Magnetism: no moments. No lower state came from starting with parallel spins.", "Band gap (revPBE+D3): none, so it is a metal. The density of states at the Fermi level, averaged over about 0.1 eV, is 0.52 per eV per atom."]}, "run_times": {"this_calculation": ["revPBE+D3 single point, 4 runs (4 atoms): from 3 s (120 k-points, spin-polarised) to 4 s (400 k-points, spin-polarised, light settings) on 4 vCPUs (AMD EPYC), summing to 14 s.", "revPBE+D3 relaxation (4 atoms, 448 k-points, 6 steps): 6 s on 4 vCPUs (AMD EPYC).", "revPBE+D3 relaxation (4 atoms, 2,688 k-points, 3 steps): 6 s on 16 vCPUs (Intel Xeon).", "revPBE+D3 single point with band energies (4 atoms, 576 k-points, bands at 415 k-points): 6 s on 4 vCPUs (AMD EPYC).", "s-dftd3, D3 dispersion energies at several volumes (4 atoms): 2 s on 4 vCPUs (AMD EPYC).", "Together these used 3.5 vCPU-minutes."]}}